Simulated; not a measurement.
{"formula": "Pd3BiSb2", "space_group": "Cmcm", "property": "electric field gradients and quadrupole couplings", "method": {"name": "r²SCAN", "program": "our DFT code", "known_error": "In our tests on 74 crystals, 83 quadrupole couplings of various elements lay typically 10% from the measured ones, and within 25% four times in five, though small ones can be far off."}, "notes": ["The gradients are for atoms at rest. Vzz is the tensor's principal value of largest size. A coupling is the size of eQVzz/h, for the isotope's tabulated quadrupole moment Q (Stone, IAEA, INDC(NDS)-0833, 2021, and for Bi arXiv:2503.19488). A site's number counts its element's sites in the structure's order. The gradients are calculated with harder PAW data than usual, which can change the gradients at elements other than Bi by about a tenth.", "Spin–orbit coupling is left out, which can move the gradients at and beside Bi and Sb. In our tests it moved some heavy elements' by next to nothing, and Bi's in Bi₂Se₃ by over half."], "caution": "Some of these results are doubtful; see the notes after them.", "values": {"sites": {"Pd1": {"Vzz_1e21_V_per_m2": -5.03, "asymmetry": 0.21, "isotope": "105Pd", "quadrupole_coupling_size_MHz": 80.3, "highest_NQR_line_MHz": 23.9}, "Pd2": {"Vzz_1e21_V_per_m2": -5.32, "asymmetry": 0.03, "isotope": "105Pd", "quadrupole_coupling_size_MHz": 84.9, "highest_NQR_line_MHz": 25.5}, "Bi": {"Vzz_1e21_V_per_m2": 13.1, "asymmetry": 0.64, "Vzz_axis": "along c", "isotope": "209Bi", "quadrupole_coupling_size_MHz": 133, "highest_NQR_line_MHz": 21.5}, "Sb": {"Vzz_1e21_V_per_m2": 3.46, "asymmetry": 0.36, "isotope": "121Sb", "quadrupole_coupling_size_MHz": 45.4, "highest_NQR_line_MHz": 13.3}}}, "structure": {"cell": {"a": 12.437, "b": 7.222, "c": 5.683}, "sites": [["Pd", "4a", 0, 0, 0], ["Pd", "8e", 0.3212, 0, 0], ["Bi", "4c", 0, 0.3405, 0.25], ["Sb", "8g", 0.1625, 0.8272, 0.25]], "relaxed_in": "r²SCAN", "starting_structure": "a guess, made by putting other elements into another crystal's structure, and relaxing or resizing it with learned potentials"}, "ground_state": {"method": "r²SCAN", "program": "our DFT code", "energy_above_hull_meV_per_atom": 1, "magnetic_order": "none"}, "notes_on_the_results": {"notes": ["At Bi, a coarser mesh of k-points changes the gradient by 14%.", "By Löwdin's projections, Bi's p orbital along the axis of Vzz holds 1.01 electrons, and the two across it 1.06 each on average. These counts move charge from anions to cations, so they compare only between sites with like neighbours, and to about 0.03 electron. In our tests an imbalance of under 0.2 electron followed the gradient poorly.", "The gradient at Pd1 and Pd2 is what is left of large parts that cancel. In our repeats of gradients over 0.3 × 10²¹ V/m² that passed our other checks, our DFT code's and VASP's sizes differed by over a quarter at 3 of 36 sites of Pd and 12 of 55 of Pt.", "At Pd1, Pd2 and Sb, a coarser mesh of k-points may change the gradient by up to a quarter, or by 0.04 × 10²¹ V/m² where it is small."]}, "run_times": {"this_property": ["Our DFT code, r²SCAN single point with electric field gradients, 2 runs (12 atoms, 800 eV cutoff): 26 s (360 k-points) and 51 s (756 k-points) on 16 vCPUs (AMD EPYC).", "Our DFT code, r²SCAN single point (12 atoms, 360 k-points): 17 s on 16 vCPUs (AMD EPYC).", "Together these used 25 vCPU-minutes."]}}